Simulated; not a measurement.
{"formula": "KCeBr4", "space_group": "C2/m", "property": "effective masses", "method": {"name": "r²SCAN+rVV10 without spin–orbit coupling or phonons, as the bare bands' conductivity masses, averaged over each edge's carriers at 300 K", "program": "The DFT code and BoltzTraP2 26.3.1"}, "notes": ["The layers lie in the bc plane.", "A carrier's mass is the harmonic mean over directions.", "The distance to the next band is the least at one k-point, among the states within 0.1 eV of the edge.", "A density-of-states mass is that of one band with both spins which would hold as many carriers.", "The moments are held in their order, which a real crystal may have lost at 300 K. Another order, even of nearly the same energy, can halve or double a heavy mass.", "Values are capped at 50 mₑ. A heavier mass is only rough, and the interpolation's noise can make it far too light.", "Coordinates of k are in the reciprocal axes of the conventional cell.", "The remaining notes are on the crystal's structure and ground state.", "r²SCAN leaves the 4f electron of trivalent Ce at the Fermi level, which can make an insulator a metal. A partly filled 4f shell has several states in r²SCAN, and a calculation can end in one that is up to 0.1 eV per atom above the lowest.", "r²SCAN+rVV10 can choose the wrong magnetic order, or give one to a crystal that really has none."], "caution": "Some of these results are doubtful; see the notes after them.", "structure": {"cell": {"a": 11.896, "b": 4.573, "c": 8.345, "beta": 104.72}, "sites": [["K", "2a", 0, 0, 0], ["Ce", "2d", 0, 0.5, 0.5], ["Br", "4i", 0.1287, 0, 0.4046], ["Br", "4i", 0.3671, 0, 0.1624]], "relaxed_in": "r²SCAN+rVV10", "starting_structure": "a calculated one from the Alexandria database"}, "values": {"electron_mass_mₑ": 22, "electron_masses_by_direction_mₑ": {"along b": 7.5, "at 2° from a": "over 50", "at 2° from the normal to the ab plane": "over 50"}, "electron_mass_within_layers_mₑ": 15, "electron_density_of_states_mass_mₑ": 15, "effective_density_of_conduction_states_at_300_K_per_cm3": 1.4e+21, "conduction_bottom_at": "zone-boundary point k = (0.5, 0.5, 0)", "distance_to_the_next_conduction_band_of_its_spin_eV": 0.05, "distance_to_the_conduction_bottom_of_the_other_spin_eV": 0.83, "hole_mass_mₑ": "over 50", "hole_masses_by_direction_mₑ": {"along b": "over 50", "along a": "over 50", "normal to the ab plane": "over 50"}, "hole_mass_within_layers_mₑ": "over 50", "hole_density_of_states_mass_mₑ": 24, "effective_density_of_valence_states_at_300_K_per_cm3": 2.9e+21, "valence_top_at": "zone-boundary point k = (0.5, 0.5, −0.5)", "distance_to_the_next_valence_band_of_its_spin_eV": 1.84, "distance_to_the_valence_top_of_the_other_spin_eV": 1.82}, "ground_state": {"method": "r²SCAN+rVV10", "program": "dft", "energy_above_hull_meV_per_atom": 86, "magnetic_order": "ferromagnetic", "kind_of_order_is_decided_in_this_method": false}, "notes_on_the_results": {"notes": ["Electrons, whose edge lies at the zone-boundary point k = (0.5, 0.5, 0): 7.48 mₑ along b, 410 at 2° from a and 2000 at 2° from the normal to the ab plane, with a harmonic mean of 22.0. Within the layers the mass runs from 7.48 mₑ along b to 1500 along c, with a harmonic mean of 14.9, or 13.0 with the heavier counted as 50. Their density-of-states mass, that of one band with both spins which would hold as many carriers as all their valleys do, is 14.9 mₑ. At the edge's own wavevector, the next band of its spin lies 0.06 eV higher. Among the states within 0.1 eV of the edge, that vertical distance falls to about 0.05 eV. The other spin's edge lies about 0.83 eV higher.", "The valence band comes within 0.02 eV of its top at the zone-boundary point k = (0.5, 0.5, 0) too.", "Holes, whose edge lies at the zone-boundary point k = (0.5, 0.5, −0.5): 110 mₑ along b, 430 along a and over 100000 normal to the ab plane, with a harmonic mean of 270. Within the layers the mass runs from 110 mₑ along b to 6500 along c, with a harmonic mean of 220. Their band comes within 0.02 eV of that edge at the zone-boundary point k = (0.5, 0.5, 0), where the gap counts as direct. Their density-of-states mass, that of one band with both spins which would hold as many carriers as all their valleys do, is 23.5 mₑ. At the edge's own wavevector, the next band of its spin lies 2.08 eV lower. Among the states within 0.1 eV of the edge, that vertical distance falls to about 1.84 eV. The other spin's edge lies about 1.82 eV lower.", "HSE06 puts the conduction bottom at zone-boundary point k = (1, 0, 0), so the electrons' masses may differ from these.", "HSE06 puts the valence top at Γ, so the holes' masses may differ from these.", "The gap of these bands, 1.04 eV, is well under HSE06's, 4.25, so their edges may be other states than the real ones, or have other shapes.", "The conduction band may be cerium's 4f, which r²SCAN misplaces.", "The remaining notes are on the crystal's structure and ground state.", "Started from a learned potential's guess instead, DFT relaxes the crystal into another form, with space group C2/m and 33.86 Å³ per atom, which is 7 meV per atom lower, and which the energy above the hull doesn't count.", "The magnetic order is undecided, since the lowest states are too close to rank with confidence.", "The magnetic order is in doubt, since the runs that ranked the orders may have filled the orbitals differently.", "An earlier run with moments ended about 30 meV per atom below the ground state that is given, in a state of the electrons that the final runs didn't find again. So the crystal's energy is probably too high by about that, and the differences between its magnetic orders are in doubt.", "Beside the open 4f shell of trivalent Ce, the gap in r²SCAN+rVV10 usually opens at the 4f levels, and one of this size was typically a third of HSE06's in our tests."], "on_the_method": {"known_error": "We have no test on magnets or on bands as narrow as its electrons' and holes', whose masses depend strongly on the functional, and whose real carriers often hop as small polarons."}}, "run_times": {"this_property": ["r²SCAN+rVV10 single point with band energies, 5 runs (6 atoms, 192 k-points, spin-polarised): from 22 s (bands at 2 k-points) to 59 s (bands at 320 k-points) on 16 vCPUs, summing to 4.0 min.", "BoltzTraP2, band interpolation and Boltzmann transport (6 atoms, 4 bands, 332 irreducible k-points): 3 s on 4 vCPUs (AMD EPYC).", "Together these used 65 vCPU-minutes."]}}